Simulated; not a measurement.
{"formula": "Y6PtTe5", "space_group": "C2/m", "property": "electric field gradients and quadrupole couplings", "method": {"name": "r²SCAN+rVV10", "program": "dft", "known_error": "These runs use's own PAW data, which differ from the ground state's."}, "notes": ["The gradients are for atoms at rest. Vzz is the tensor's principal value of largest size. A site's number counts its element's sites in the structure's order.", "Spin–orbit coupling is left out, which can move the gradients at and beside Pt and Te. In our tests it moved some heavy elements' by next to nothing, and Bi's in Bi₂Se₃ by over half.", "We haven't compared a gradient at Pt with measurement, so the known error doesn't cover it."], "caution": "Some of these results are doubtful; see the notes after them.", "values": {"sites": {"Y1": {"Vzz_1e21_V_per_m2": -5.24, "asymmetry": 0.02}, "Y2": {"Vzz_1e21_V_per_m2": -4.98, "asymmetry": 0.07}, "Pt": {"Vzz_1e21_V_per_m2": -8.08, "asymmetry": 0.14, "Vzz_axis": "towards a neighbouring Y"}, "Te1": {"Vzz_1e21_V_per_m2": 9.56, "asymmetry": 0.2}, "Te2": {"Vzz_1e21_V_per_m2": -1.13, "asymmetry": 0.85}, "Te3": {"Vzz_1e21_V_per_m2": -5.55, "asymmetry": 0.12}}}, "structure": {"cell": {"a": 7.55, "b": 13.033, "c": 7.505, "beta": 109.45}, "sites": [["Y", "4i", 0.2199, 0, 0.766], ["Y", "8j", 0.2233, 0.1495, 0.2252], ["Pt", "2a", 0, 0, 0], ["Te", "2d", 0, 0.5, 0.5], ["Te", "4g", 0, 0.3355, 0], ["Te", "4h", 0, 0.1801, 0.5]], "relaxed_in": "r²SCAN+rVV10", "starting_structure": "a calculated one from the Alexandria database"}, "ground_state": {"method": "r²SCAN+rVV10", "program": "dft", "energy_above_hull_meV_per_atom": 0, "magnetic_order": "none"}, "notes_on_the_results": {"notes": ["By Löwdin's projections in the DFT code, Pt's d orbitals hold 8.80 electrons, and dxy + dx²−y² − (dxz + dyz)/2 − dz² is 0.00, with z along the axis of Vzz. These counts move charge from anions to cations, so they compare only between sites with like neighbours, and to about 0.03 electron. A positive imbalance makes Vzz more positive, but uneven p orbitals, which aren't counted, often outweigh it.", "The gradient at Pt is what is left of large parts that cancel.", "At Y1, Y2, Te1, Te2 and Te3, a coarser mesh of k-points may change the gradient by up to a quarter, or by 0.04 × 10²¹ V/m² where it is small.", "Where the asymmetry is near 1, Vzz's sign and axis say little."]}, "run_times": {"this_property": ["r²SCAN+rVV10 single point with electric field gradients (12 atoms, 576 k-points): 45 s on 16 vCPUs (Intel Xeon).", "r²SCAN+rVV10 single point with electric field gradients on a coarser k-mesh as a check (12 atoms, 294 k-points): 1.7 min on 4 vCPUs (Intel Xeon).", "r²SCAN+rVV10 single point (12 atoms, 294 k-points): 26 s on 16 vCPUs (AMD EPYC).", "Together these used 26 vCPU-minutes."]}}